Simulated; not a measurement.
{"formula": "SrAuAl2", "space_group": "Cmcm", "property": "plasma frequency and Fermi velocity", "method": {"name": "r²SCAN", "program": "The DFT code and BoltzTraP2 26.3.1", "known_error": "In our tests on 28 metals, its plasma frequencies missed the measured ones by 13% in the median and were mostly too high, most of all in the magnets Fe and FeSn, at 1.7 and 2.6 times the measured."}, "notes": ["BoltzTraP2 interpolated the bands from 726 irreducible k-points. The sums over the Fermi surface are at 300 K, without spin–orbit coupling. The plasma frequency is Drude's, unscreened. All electrons are taken to have one mean free path λ, which isn't calculated. Correlations that make electrons heavier are left out."], "caution": "The crystal's structure or ground state is in some doubt; see the notes after the results.", "values": {"plasma_frequency_eV": 3.39, "rms_fermi_velocity_1e5_m_per_s": 4.25, "resistivity_times_mean_free_path_1e-16_ohm_m2": 19.9, "lowest_plasma_frequency_eV": 2.37, "highest_plasma_frequency_eV": 4.5, "resistivity_times_mean_free_path_along_best_axis_1e-16_ohm_m2": 11.9, "resistivity_times_mean_free_path_along_worst_axis_1e-16_ohm_m2": 37.0}, "structure": {"cell": {"a": 4.535, "b": 16.813, "c": 9.486}, "sites": [["Sr", "4a", 0, 0, 0], ["Sr", "4c", 0, 0.1971, 0.25], ["Au", "8f", 0, 0.3514, 0.513], ["Al", "4c", 0, 0.398, 0.25], ["Al", "4c", 0, 0.5619, 0.25], ["Al", "8f", 0, 0.1923, 0.6047]], "relaxed_in": "r²SCAN", "starting_structure": "a calculated one from the Alexandria database"}, "ground_state": {"method": "r²SCAN", "program": "dft", "energy_above_hull_meV_per_atom": 66, "magnetic_order": "none"}, "notes_on_the_results": {"notes": ["The plasma frequency is 4.50 eV along a, 2.92 along c and 2.37 along b, with a root mean square of 3.39. On their own k-mesh, these sums have 0.55 states per eV and atom at the Fermi level.", "The resistivity times λ is 11.9 × 10⁻¹⁶ Ω m² along a, 25.6 along c and 37.0 along b, with a harmonic mean of 19.9.", "The remaining notes are on the crystal's structure and ground state.", "Another structure of this formula, one from Alexandria in space group Cmcm too but with its atoms arranged differently, lies 51 meV per atom below the crystal."]}, "run_times": {"this_property": ["r²SCAN single point with band energies, 7 runs (16 atoms, 144 k-points): from 14 s (bands at 120 k-points) to 35 s (bands at 726 k-points) on 16 vCPUs, summing to 2.8 min.", "BoltzTraP2, band interpolation and Boltzmann transport, 4 runs (16 atoms, 9 bands): from 3 s (285 irreducible k-points) to 6 s (726 irreducible k-points) on 4 vCPUs (Intel Xeon), summing to 18 s.", "Together these used 45 vCPU-minutes."]}}